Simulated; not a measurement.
{"formula": "Ti2MnGa2", "space_group": "P4/mbm", "property": "orbital make-up of the electronic states", "method": {"name": "r²SCAN, with Löwdin's projections of the states", "program": "our DFT code", "known_error": "In our tests on 61 crystals, our DFT code and VASP agreed within 0.05 eV on a centre and 1 point on a share nine times in ten, but another choice of orbitals often changes a share by 10 to 60% of itself, and typically moves a centre by 0.1 eV, or by 0.3 for an early metal's d and 0.7 for a metal's p."}, "notes": ["Our DFT code projects the states on free atoms' orbitals, made orthogonal by Löwdin's method, and our own script averages over energy, so counts and shares are approximate.", "A shell's centre is the mean energy of the middle 80% of its filled states, over all its element's atoms, and its marks are the means around their 10% and 90% points. Its count includes its share of the bonds, so a formally empty shell has one too.", "Energies are from the Fermi level, and states are counted down to −12 eV, or −17 for Ti 3d, Ga 4s and Ga 4p. A shell may have gaps between its marks, so its centre is a mean and needn't be a level. Weight in a distant band can pull a mark far out, and the centre too.", "Densities of states are of both spins, and are converged to about 5%, except beside narrow peaks and in dips. Those at the Fermi level are averaged over about 0.1 eV, so beside a steep edge they take in its tail.", "The rest of the states lies in shells that aren't named, such as most elements' outer s, or in no orbital, as between the atoms. Most metals' empty p shells aren't projected on, so their neighbours' counts and shares take in part of that weight.", "The remaining notes are on the crystal's structure and ground state.", "r²SCAN can give a metal moments that are too large, or that the real one lacks, and can choose the wrong order."], "structure": {"cell": {"a": 6.638, "c": 3.59}, "sites": [["Ti", "4g", 0.1675, 0.6675, 0], ["Mn", "2b", 0, 0, 0.5], ["Ga", "4h", 0.366, 0.866, 0.5]], "relaxed_in": "r²SCAN", "starting_structure": "a calculated one from the Alexandria database"}, "values": {"filled_shells": {"Ti 3d": {"electrons_per_atom": 2.9, "centre_eV": -1.42, "lower_mark_eV": -4.5, "upper_mark_eV": -0.2}, "Mn 3d": {"electrons_per_atom": 5.6, "centre_eV": -2.66, "lower_mark_eV": -3.7, "upper_mark_eV": -0.8}, "Ga 4s": {"electrons_per_atom": 1.2, "centre_eV": -6.91, "lower_mark_eV": -9.0, "upper_mark_eV": -3.3}, "Ga 4p": {"electrons_per_atom": 2.6, "centre_eV": -2.76, "lower_mark_eV": -6.4, "upper_mark_eV": -1.0}}, "states_at_the_fermi_level_per_eV_per_atom": 0.8, "mean_states_per_eV_per_atom_in_ranges_from_the_fermi_level": {"−1.5 to 0 eV": 0.83, "−0.3 to 0 eV": 0.84, "0 to 0.3 eV": 0.76, "0 to 1.5 eV": 0.67}, "shares_at_the_fermi_level_percent": {"Ti 3d": 64, "Mn 3d": 22, "Ga 4p": 7, "Ga 4s": 1, "the rest": 7}, "states_at_the_fermi_level_per_eV_per_atom_of_its_element": {"Ti 3d": 1.27, "Mn 3d": 0.86, "Ga 4s": 0.018, "Ga 4p": 0.14}}, "ground_state": {"method": "r²SCAN", "program": "our DFT code", "energy_above_hull_meV_per_atom": 39, "magnetic_order": "ferrimagnetic"}, "notes_on_the_results": {"notes": ["Within 1.5 eV of the Fermi level the density of states, per eV and atom and averaged over about 0.1 eV, is highest (1.14) at the upper end of that range. Within 1.5 eV of the Fermi level it is lowest (0.52) at +0.40 eV."]}, "run_times": {"this_property": ["Our DFT code, r²SCAN single point with density of states (10 atoms, 360 k-points, 1,800-point k-mesh for the density of states, spin-polarised): 36 s on 16 vCPUs (AMD EPYC)."]}}